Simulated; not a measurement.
{"formula": "Mn3Co4Ga", "space_group": "I4/mmm", "property": "electric field gradients and quadrupole couplings", "method": {"name": "r²SCAN", "program": "dft", "known_error": "In our tests on 74 crystals, none a known magnet or with a U, 83 quadrupole couplings lay typically 10% from the measured ones, but small ones can be far off, and in four salts with nearly degenerate d orbitals Fe's Mössbauer splittings were mostly 1.6 to 3 times too large."}, "notes": ["The gradients are for atoms at rest. Vzz is the tensor's principal value of largest size. A coupling is the size of eQVzz/h, for the isotope's tabulated quadrupole moment Q (Stone, IAEA, INDC(NDS)-0833, 2021). A site's number counts its element's sites in the structure's order.", "The gradients are those of the magnetic state, whose order, uneven filling of the orbitals or slight distortion can give a site a gradient or an asymmetry that the structure's symmetry forbids. Where it makes a site's atoms differ, the largest is given. An NQR line leaves out the hyperfine field of that order, which would split it.", "The remaining notes are on the crystal's structure and ground state.", "r²SCAN puts the magnetic metals Cr, Fe and Co too low in energy beside many of their compounds, so one that has been made can seem unstable, most of all where that element is among its competing phases.", "r²SCAN can give a metal moments that are too large, or that the real one lacks, and can choose the wrong order.", "r²SCAN's large moments on Mn made several metals' volumes over 5% too large in our tests."], "caution": "Some of these results are doubtful; see the notes after them.", "structure": {"cell": {"a": 4.003, "c": 11.417}, "sites": [["Mn", "2a", 0, 0, 0], ["Mn", "4e", 0, 0, 0.2513], ["Co", "8g", 0, 0.5, 0.1286], ["Ga", "2b", 0, 0, 0.5]], "relaxed_in": "r²SCAN", "starting_structure": "a calculated one from the Alexandria database"}, "values": {"sites": {"Mn1": {"Vzz_1e21_V_per_m2": -1.72, "asymmetry": 0.0, "isotope": "55Mn", "quadrupole_coupling_size_MHz": 13.7, "highest_NQR_line_MHz": 4.11}, "Mn2": {"Vzz_1e21_V_per_m2": 0.47, "asymmetry": 0.0, "isotope": "55Mn", "quadrupole_coupling_size_MHz": 3.74, "highest_NQR_line_MHz": 1.12}, "Co": {"Vzz_1e21_V_per_m2": 0.56, "asymmetry": 0.25, "isotope": "59Co", "quadrupole_coupling_size_MHz": 5.67, "highest_NQR_line_MHz": 1.21}, "Ga": {"Vzz_1e21_V_per_m2": 0.15, "asymmetry": 0.0, "Vzz_axis": "along c", "isotope": "69Ga", "quadrupole_coupling_size_MHz": 0.601, "highest_NQR_line_MHz": 0.3}}}, "ground_state": {"method": "r²SCAN", "program": "dft", "energy_above_hull_meV_per_atom": 46, "magnetic_order": "ferromagnetic"}, "notes_on_the_results": {"notes": ["By Löwdin's projections, Ga's p orbital along the axis of Vzz holds 0.97 electrons, and the two across it 0.98 each on average. These counts move charge from anions to cations, so they compare only between sites with like neighbours, and to about 0.03 electron. In our tests an imbalance of under 0.2 electron followed the gradient poorly.", "At Mn1, Mn2 and Co, a coarser mesh of k-points may change the gradient by up to a quarter, or by 0.04 × 10²¹ V/m² where it is small."]}, "run_times": {"this_property": ["r²SCAN single point with electric field gradients, 2 runs (8 atoms, spin-polarised): 32 s (2,048 k-points) and 61 s (4,000 k-points) on 16 vCPUs (AMD EPYC).", "r²SCAN single point (8 atoms, 864 k-points, spin-polarised): 70 s on 4 vCPUs (AMD EPYC).", "Together these used 29 vCPU-minutes."]}}